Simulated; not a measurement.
{"formula": "BiPdSbO6", "space_group": "P312", "property": "band gap under pressure", "method": {"name": "r²SCAN, from cells of slightly less and more volume with the shape and atoms relaxed, at 0 K", "program": "dft", "known_error": "In our tests of r²SCAN on nine mostly stiff crystals without moments, the gap's dE/d ln V was on average 1.0 eV from the measured one and its dE/dP 7 meV per GPa, though a soft crystal's error per GPa can be many times that."}, "notes": ["The slopes leave out spin–orbit coupling, which can change them.", "The remaining notes are on the crystal's structure and ground state.", "In our tests on compounds of Rh, Ir, Pd, Pt or Au with oxygen or a halogen, the gap in r²SCAN was typically 30 to 50% narrower than HSE06's, which may itself be too wide.", "With spin–orbit coupling a gap in r²SCAN is usually too narrow, so it needn't be nearer the real one than the gap without."], "caution": "Some of these results are doubtful; see the notes after them.", "values": {"gap_slope_with_pressure_meV_per_GPa": -20.9, "gap_slope_with_log_volume_eV": 3.04, "least_direct_gap_slope_with_log_volume_eV": null, "hydrostatic_bulk_modulus_GPa": 145}, "structure": {"cell": {"a": 5.238, "c": 4.995}, "sites": [["Bi", "1a", 0, 0, 0], ["Pd", "1d", "1/3", "2/3", 0.5], ["Sb", "1f", "2/3", "1/3", 0.5], ["O", "6l", -0.001, 0.364, 0.2809]], "relaxed_in": "r²SCAN", "starting_structure": "a calculated one, made by putting other elements into a structure from the Materials Project or the Crystallography Open Database and relaxing it with the learned potential PET-OMat"}, "ground_state": {"method": "r²SCAN", "program": "dft", "energy_above_hull_meV_per_atom": 0, "band_gap_eV": 1.21, "band_gap_with_spin_orbit_eV": 0.93, "magnetic_order": "none"}, "notes_on_the_results": {"notes": ["With 2% less and more volume (steps of 0.02 in ln V), and the shape and atoms relaxed, the pressure changes by +3.04 and −2.78 GPa, which is a bulk modulus of 145 GPa. Each 1% of volume changes a by 0.20% and c by 0.60%.", "The r²SCAN gap changes by −64 meV when squeezed and by +57 meV when stretched, so dE/d ln V is 3.04 eV and dE/dP is −20.9 meV per GPa.", "The least direct gap changes by −9 meV when squeezed and by −7 meV when stretched. Those make no single slope. The squeezed side alone gives a dE/d ln V of 0.46 eV and the stretched side −0.37, and neither counts as a result."]}, "run_times": {"this_property": ["r²SCAN relaxation in a fixed cell, 5 runs (9 atoms, 392 k-points): from 8 s (1 step) to 12 s (4 steps) on 16 vCPUs (AMD EPYC), summing to 51 s.", "r²SCAN single point with band energies, 3 runs (9 atoms, 96 k-points): from 13 s (bands at 38 k-points) to 13 s (bands at 43 k-points) on 4 vCPUs (AMD EPYC), summing to 39 s.", "Together these used 16 vCPU-minutes."]}}